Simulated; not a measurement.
{"fragment": "CH3CH(CH3)NCHCNC(CH2)CH3", "formula": "C8H13N2", "face": "δ-Ni₂Si(100)", "about": "Part of a network of reactions for the thermal atomic layer deposition of Ni2Si on itself. The slab was cut from the crystal at rev-vdW-DF2's lattice (a = 5.016, b = 3.715, c = 7.040 Å), and is 6.9 Å thick, with its lowest 44% of atoms held and Ni outermost. In rev-vdW-DF2 it had the lowest surface energy, by only 1 to 3%, of 57 endings of 9 low-index faces that aren't polar, each in its smallest cell, at chemical potentials midway between those of the film's equilibria with its two neighbouring solids. In rev-vdW-DF2's tests of this slab with Cl, CO and an adatom, a finer k-mesh than the energies' moved an energy of adsorption by up to 0.007 eV (0.5%), a wider cell (where the site was the same) by 0.009 eV (0.7%), and more held layers by 0.07 eV (5.0%), where the percentages are of those energies' mean size. The film is taken to be this form of the crystal, though it may grow in another, or be amorphous.", "method": "Plane-wave PAW DFT. rev-vdW-DF2 made the structures and vibrations, from starts that learned potentials proposed, and r²SCAN+rVV10, optB88-vdW and RPBE are single points on those structures. optB88-vdW is close kin to rev-vdW-DF2, so their agreement shows little, and RPBE has no dispersion, so it binds large fragments too weakly. A star marks what is adsorbed. Each fragment is alone in its cell on a clean face, where a film that grows is crowded and rough. Energies are electronic, with no zero-point energy unless they say so. The slab is Ni72Si36, with its lowest 48 atoms held, in a cell of 1.57 nm² by 25 Å, with a dipole correction. Its k-mesh is 2×2 shifted for structures and 2×2 shifted for energies, which are extrapolated from a Gaussian smearing of 0.2 eV. Each energy had a search for lower electronic states. rev-vdW-DF2's also tested for a magnet, and the other methods have spin only where it found one. Free molecules and solids were relaxed in rev-vdW-DF2 too, in cells and meshes of their own, and each method has one cutoff for them and the slab. Atoms count as bonded within 1.22 times the sum of their covalent radii plus 0.1 Å, and hollows of different stacking aren't told apart. Wavenumbers are with the slab held still, so by the reduced mass the stretch of a bond to one of its atoms is too low, by up to about half where that atom is much the lighter.", "search": "The learned potential PET-MAD relaxed 112 starts, which were made by docking it at random sites. It then tried 96 changes to the lowest. Another learned potential relaxed 144 more starts. DFT relaxed 4 of the proposed structures.", "known_errors": ["Against 9 binding energies of H, O and small molecules on Ru, Rh and Ir, derived from measurements, the mean absolute error was 0.33 eV (29% of the mean size) in rev-vdW-DF2, 0.49 (43%) in r²SCAN+rVV10, 0.33 (29%) in optB88-vdW and 0.29 (25%) in RPBE. In rev-vdW-DF2, all of them were too strong. RPBE's error is mostly that of NH₃ and two alkanes, which it binds too weakly or not at all. In rev-vdW-DF2, 7 differences between them of over 0.2 eV (0.61 on average) were 25% off, and 100% had the right sign. So rev-vdW-DF2 missed our pass mark (0.2 eV and 25%, with differences under 50% off and 85% right in sign). Trends between faces are barely tested. No measured case had a halogen, a precursor or a large ligand, or was on Mo or a compound.", "A random 75 early fragments were searched again, about three times as hard and from another seed. In rev-vdW-DF2 that found a state over 0.1 eV lower (3% of a mean formation energy) in 6 of them, by at most 0.8 eV. The larger ones among them had had about 50 to 65 starts on PET-MAD, where later ones have 112."], "first_starts_that_became_something_else_on_PET-MAD": {"cyclo[C(CH3)CH2CH(NCH(CH3)2)CN]*": 1, "CH3CH(CH3)NCHC(N)C(CH2)CH3*": 1}, "formation_energy_eV": {"reaction": "8 CH4(g) + 2 NH3(g) → CH3CH(CH3)NCHCNC(CH2)CH3* + 12.5 H2(g)", "rev-vdW-DF2": 7.1, "r²SCAN+rVV10": 8.03, "optB88-vdW": 6.91, "RPBE": 10.1, "range": "3.19 eV, 40% of their mean size (1.12 eV without RPBE)", "signs": "agree"}, "in_rev-vdW-DF2": {"bonded": "C to 1 Ni (×2); N to 1 Ni", "bonds_to_the_slab_Å": {"C1–Ni(s)": [2.1], "C10–Ni(s)": [1.86], "N13–Ni(s)": [1.97]}, "own_bonds_Å": {"C1–C4": 1.41, "C4–C5": 1.51, "C4–N9": 1.34, "N9–C10": 1.29, "C10–C11": 1.48, "C11–N13": 1.3, "N13–C14": 1.5, "C14–C16": 1.53, "C14–C20": 1.53}, "bader_charge_e": -0.24, "bader_charges_e": {"C1": -0.14, "C4": 0.52, "C5": 0.02, "N9": -1.26, "C10": 0.51, "C11": 0.61, "N13": -1.07, "C14": 0.32, "C16": 0.01, "C20": 0.02}, "work_function_eV": {"clean": 4.96, "with_it": 4.14}, "d_band_centre_of_the_bonded_atoms_when_clean_eV": -1.34, "largest_move_of_a_slab_atom_Å": 0.27, "wavenumbers_cm-1": "46 61 67 77 93 136 142 158 197 211 234 237 262 270 321 349 368 435 437 506 516 526 538 606 700 806 831 849 886 905 913 931 970 985 1007 1083 1107 1118 1171 1260 1300 1302 1319 1342 1346 1363 1377 1406 1420 1421 1425 1434 1447 1449 1501 1586 2909 2923 2929 2938 2964 2984 2997 2997 3009 3013 3016 3032 3091", "poses_and_their_eV_above_it_on_the_structures_mesh": [["C to 1 Ni (×2); N to 1 Ni", 0.0], ["C to 1 Ni; N to 1 Ni (×2); C to 1 Ni and 1 Si", 0.06], ["C to 1 Ni (×2); N to 1 Ni (×2); C to 1 Si", 0.21]], "structure_Å": "C1 0.00 0.00 2.17; H2 0.69 -0.77 2.54; H3 0.34 1.03 2.31; C4 -1.37 -0.26 2.36; C5 -1.90 -1.66 2.55; H6 -2.72 -1.86 1.84; H7 -2.32 -1.75 3.57; H8 -1.11 -2.40 2.42; N9 -2.30 0.70 2.48; C10 -3.05 1.44 1.74; C11 -4.06 2.24 2.46; H12 -3.96 2.17 3.56; N13 -5.04 2.96 1.99; C14 -5.88 3.60 3.05; H15 -5.54 3.19 4.02; C16 -7.35 3.22 2.88; H17 -7.48 2.13 2.82; H18 -7.76 3.66 1.96; H19 -7.93 3.60 3.73; C20 -5.66 5.11 3.08; H21 -6.04 5.58 2.16; H22 -4.59 5.35 3.17; H23 -6.19 5.54 3.94; Ni(s) 0.38 -0.41 0.14; Ni(s) -2.72 1.54 -0.09; Ni(s) -5.60 3.38 0.16"}, "run_times": ["a search for a fragment's poses with the learned potential PET-MAD (131 atoms): 1,497 s on 16 vCPUs (AMD EPYC).", "relaxations with a learned potential, and not DFT (131 atoms): 21 s on one shared H100.", "rev-vdW-DF2 relaxation of a slab, 5 runs (108 to 131 atoms): 70 to 782 s each on 16 vCPUs (AMD EPYC, Intel Xeon).", "rev-vdW-DF2 single point on a slab, with a search for lower electronic states, 4 runs (108 to 131 atoms): 65 to 739 s each on 16 vCPUs (AMD EPYC, Intel Xeon).", "r²SCAN+rVV10 single point on a slab, with a search for lower electronic states, 2 runs (108 to 131 atoms): 272 to 322 s each on 16 vCPUs (AMD EPYC, Intel Xeon).", "optB88-vdW single point on a slab, with a search for lower electronic states, 2 runs (108 to 131 atoms): 69 to 76 s each on 16 vCPUs (AMD EPYC).", "RPBE single point on a slab, with a search for lower electronic states, 2 runs (108 to 131 atoms): 70 to 108 s each on 16 vCPUs (AMD EPYC, Intel Xeon).", "rev-vdW-DF2 force constants of an adsorbate by finite differences in the DFT code, 4 runs (131 atoms): 1,078 to 3,265 s each on 16 vCPUs (AMD EPYC, Intel Xeon)."]}